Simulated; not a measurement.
{"formula": "C10H13BrO4S", "space_group": "P-1", "property": "spin–orbit splittings at the band edges", "method": {"name": "r²SCAN with spin–orbit coupling", "program": "dft", "known_error": "In our tests on 11 semiconductors with no atom heavier than tellurium, r²SCAN's split-off energies were typically 5% under the measured ones (in Carrier and Wei, arXiv:cond-mat/0403409), while its gaps are usually too narrow, and its spin splittings have had only one test against measurement (Sakano et al., arXiv:1205.3005)."}, "notes": ["The bands, and so the gap, were made self-consistent with spin–orbit coupling, with no atom moved.", "The crystal has an inversion, which with time reversal keeps every level twofold, so no band's spins are split.", "Coordinates of k are in the reciprocal axes of the conventional cell.", "The remaining notes are on the crystal's structure and ground state.", "In a crystal of molecules, the gap in r²SCAN+rVV10 was typically 35 to 45% narrower than by G₀W₀ in our tests."], "structure": {"cell": {"a": 6.123, "b": 9.115, "c": 10.342, "alpha": 92.66, "beta": 94.6, "gamma": 102.33}, "sites": [["C", "2i", 0.0157, 0.2019, 0.3138], ["C", "2i", 0.0256, 0.2445, 0.0795], ["C", "2i", 0.0906, 0.7605, 0.0561], ["C", "2i", 0.132, 0.7977, 0.8151], ["C", "2i", 0.2911, 0.7872, 0.5487], ["C", "2i", 0.2814, 0.6837, 0.058], ["C", "2i", 0.3271, 0.8414, 0.4147], ["C", "2i", 0.3199, 0.7086, 0.8202], ["C", "2i", 0.3273, 0.6278, 0.5571], ["C", "2i", 0.3804, 0.6586, 0.9516], ["H", "2i", 0.0317, 0.2911, 0.8787], ["H", "2i", 0.1168, 0.3603, 0.1083], ["H", "2i", 0.1478, 0.1737, 0.0824], ["H", "2i", 0.1514, 0.8775, 0.0956], ["H", "2i", 0.2119, 0.7664, 0.3423], ["H", "2i", 0.2293, 0.5528, 0.4778], ["H", "2i", 0.2973, 0.9548, 0.4094], ["H", "2i", 0.3455, 0.6495, 0.15], ["H", "2i", 0.4029, 0.8637, 0.6216], ["H", "2i", 0.4737, 0.7732, 0.7859], ["H", "2i", 0.499, 0.8417, 0.3936], ["H", "2i", 0.506, 0.6309, 0.5554], ["H", "2i", 0.4776, 0.3949, 0.0433], ["O", "2i", 0.0038, 0.4949, 0.6949], ["O", "2i", 0.0612, 0.7924, 0.5695], ["O", "2i", 0.2094, 0.1921, 0.3106], ["O", "2i", 0.3823, 0.439, 0.7354], ["S", "2i", 0.2463, 0.546, 0.7038], ["Br", "2i", 0.2887, 0.0152, 0.8468]], "relaxed_in": "r²SCAN+rVV10", "starting_structure": "a measured one from the Crystallography Open Database"}, "values": {"r²SCAN_gap_without_the_coupling_eV": 3.93, "r²SCAN_gap_with_the_coupling_eV": 3.93, "valence_top_at": "near k = (0.29, 0.04, 0.04)", "conduction_bottom_at": "near k = (0.17, −0.04, 0.21)", "valence_spin_splitting_meV": 0, "valence_spin_splitting_coefficient_α_eV_Å": 0, "conduction_spin_splitting_meV": 0, "conduction_spin_splitting_coefficient_α_eV_Å": 0}, "ground_state": {"method": "r²SCAN+rVV10", "program": "dft", "energy_above_hull_meV_per_atom": 228, "magnetic_order": "none"}, "notes_on_the_results": {"notes": ["Without the coupling, neither edge is a threefold level that lies clear of the other bands, so no split-off energy is given."]}, "run_times": {"this_property": ["r²SCAN single point, 2 runs (58 atoms): 6 s (24 k-points) and 19 s (72 k-points) on 16 vCPUs.", "r²SCAN single point with band energies, 3 runs (58 atoms, 24 k-points): from 9 s (bands at 46 k-points) to 23 s (bands at 54 k-points) on 16 vCPUs, summing to 42 s.", "r²SCAN+SOC single point with band energies (58 atoms, 24 k-points, with a search for the band edges over many further k-points): 19 s on 16 vCPUs (AMD EPYC).", "Together these used 23 vCPU-minutes."]}}